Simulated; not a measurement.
{"formula": "Nb12PtZn3", "space_group": "Pmmm", "property": "orbital make-up of the electronic states", "method": {"name": "r²SCAN, with Löwdin's projections of the states", "program": "our DFT code", "known_error": "In our tests on 61 crystals, our DFT code and VASP agreed within 0.05 eV on a centre and 1 point on a share nine times in ten, but another choice of orbitals often changes a share by 10 to 60% of itself, and typically moves a centre by 0.1 eV, or by 0.3 for an early metal's d and 0.7 for a metal's p."}, "notes": ["Our DFT code projects the states on free atoms' orbitals, made orthogonal by Löwdin's method, and our own script averages over energy, so counts and shares are approximate.", "A shell's centre is the mean energy of the middle 80% of its filled states, over all its element's atoms, and its marks are the means around their 10% and 90% points. Its count includes its share of the bonds, so a formally empty shell has one too.", "In our tests against measurement (in arXiv:1505.05245 and arXiv:2007.11150), r²SCAN put the d states of Zn and Cd 1.6 to 3.2 eV too high.", "Energies are from the Fermi level, and states are counted down to −12 eV, or −17 for Nb 4d and Zn 3d. A shell may have gaps between its marks, so its centre is a mean and needn't be a level. Weight in a distant band can pull a mark far out, and the centre too.", "Densities of states are of both spins, and are converged to about 5%, except beside narrow peaks and in dips. Those at the Fermi level are averaged over about 0.1 eV, so beside a steep edge they take in its tail.", "The rest of the states lies in shells that aren't named, such as most elements' outer s, or in no orbital, as between the atoms. Most metals' empty p shells aren't projected on, so their neighbours' counts and shares take in part of that weight.", "These states are calculated without spin–orbit coupling, which would split Pt 5d."], "structure": {"cell": {"a": 5.153, "b": 5.145, "c": 10.33}, "sites": [["Nb", "2m", 0, 0.2507, 0], ["Nb", "2n", 0, 0.251, 0.5], ["Nb", "2s", 0.5, 0, 0.1211], ["Nb", "2s", 0.5, 0, 0.3723], ["Nb", "4x", 0.2523, 0.5, 0.2515], ["Pt", "1f", 0.5, 0.5, 0], ["Zn", "1h", 0.5, 0.5, 0.5], ["Zn", "2q", 0, 0, 0.2501]], "relaxed_in": "r²SCAN", "starting_structure": "a calculated one from the Alexandria database"}, "values": {"filled_shells": {"Nb 4d": {"electrons_per_atom": 4.4, "centre_eV": -1.98, "lower_mark_eV": -4.4, "upper_mark_eV": -0.4}, "Pt 5d": {"electrons_per_atom": 8.7, "centre_eV": -4.52, "lower_mark_eV": -5.1, "upper_mark_eV": -2.3}, "Zn 3d": {"electrons_per_atom": 9.9, "centre_eV": -7.11, "lower_mark_eV": -7.2, "upper_mark_eV": -7.0}}, "states_at_the_fermi_level_per_eV_per_atom": 0.98, "mean_states_per_eV_per_atom_in_ranges_from_the_fermi_level": {"−1.5 to 0 eV": 0.92, "−0.3 to 0 eV": 1.14, "0 to 0.3 eV": 1.21, "0 to 1.5 eV": 0.73}, "shares_at_the_fermi_level_percent": {"Nb 4d": 86, "Pt 5d": 2, "Zn 3d": 1, "the rest": 12}, "states_at_the_fermi_level_per_eV_per_atom_of_its_element": {"Nb 4d": 1.12, "Pt 5d": 0.27, "Zn 3d": 0.039}}, "ground_state": {"method": "r²SCAN", "program": "our DFT code", "energy_above_hull_meV_per_atom": 50, "magnetic_order": "none"}, "notes_on_the_results": {"notes": ["Within 1.5 eV of the Fermi level the density of states, per eV and atom and averaged over about 0.1 eV, is highest (1.37) at +0.25 eV. It stays above half of that from −0.38 to +0.68 eV. Within 1.5 eV of the Fermi level it is lowest (0.39) at +1.25 eV."]}, "run_times": {"this_property": ["Our DFT code, r²SCAN single point with density of states (16 atoms, 196 k-points, 1,183-point k-mesh for the density of states): 65 s on 16 vCPUs (Intel Xeon)."]}}